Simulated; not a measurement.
{"formula": "InGaSb2", "space_group": "I-42d", "property": "piezoelectric response", "method": {"name": "r²SCAN+rVV10, from the Berry phases and stresses of strained cells, the Born charges and the vibrations at Γ, at 0 K, with the response to a field in r²SCAN", "program": "dft", "known_error": "In our tests of r²SCAN on three crystals like wurtzite, d₃₃ was 2 to 20% from the measured one, and a soft crystal's coefficients, or those whose electrons' and atoms' parts largely cancel, can be much further off."}, "notes": ["The coefficients are the independent ones of one domain, in Voigt's notation, with x along a and y in the plane of a and b. e is for a held strain, and d for a free crystal.", "The values leave out spin–orbit coupling.", "The remaining notes are on the crystal's structure and ground state.", "The ground state's two gaps alone don't show whether spin–orbit coupling has inverted the bands.", "With spin–orbit coupling a gap in r²SCAN+rVV10 is usually too narrow, unless the bands are inverted, so it needn't be nearer the real one than the gap without."], "caution": "Some of these results are doubtful; see the notes after them.", "values": {"largest_longitudinal_e_C_per_m2": null, "largest_longitudinal_d_pC_per_N": null, "largest_shear_d_pC_per_N": null, "size_of_hydrostatic_d_pC_per_N": null, "largest_longitudinal_g_mV_m_per_N": null, "largest_thickness_coupling_k2_percent": null, "largest_shear_thickness_coupling_k2_percent": null, "largest_clamped_film_e31f_C_per_m2": null, "largest_harvesting_figure_GPa": null, "e_C_per_m2": null, "d_pC_per_N": null}, "structure": {"cell": {"a": 6.322, "c": 12.562}, "sites": [["In", "4a", 0, 0, 0], ["Ga", "4b", 0, 0, 0.5], ["Sb", "8d", 0.2729, 0.25, 0.125]], "relaxed_in": "r²SCAN+rVV10", "starting_structure": "a calculated one from the Alexandria database"}, "ground_state": {"method": "r²SCAN+rVV10", "program": "dft", "energy_above_hull_meV_per_atom": 5, "magnetic_order": "none"}, "notes_on_the_results": {"notes": ["The numbers that follow are only as calculated, and are too unsure to count as results. In r²SCAN+rVV10 the least direct gap is only 0.27 eV, which is too small for us to rely on the response to a field.", "Piezoelectric stress coefficients, with x along a and y in the plane of a and b: e₁₄ = −0.18 and e₃₆ = −0.20 C/m². Strain coefficients, for a free crystal, as calculated but too unsure to count: d₁₄ = −5.0 and d₃₆ = −5.4 pC/N.", "Elastic constants, with the atoms free and no field: C₁₁ = 76.6, C₁₂ = 38.1, C₁₃ = 38.1, C₃₃ = 75.0, C₄₄ = 36.1 and C₆₆ = 36.1 GPa.", "The longitudinal e is largest in size along (x, y, z) = (0.58, 0.58, 0.58), at −0.22 C/m². Of that, −0.81 comes from the electrons with the atoms held, and +0.59 from the atoms' shifts.", "A plate's most nearly longitudinal thickness vibration has a coupling k² of up to 0.3%, with the plate's normal along (x, y, z) = (0.58, 0.58, 0.58). Along it, the static permittivity with the cell held is 17.0, and the stiffness against stretching is 99 GPa. A shear thickness vibration's k² is up to 0.6%, with the normal along (x, y, z) = (0.71, 0.00, 0.71).", "In a film that its substrate holds in the plane, the transverse coefficient e₃₁,f, which is the charge on its faces for a stretch in the plane, is up to 0.20 C/m² in size, with the film's normal along c. The harvesting figure e₃₁,f²/ε is up to 0.2 GPa, with the normal along c, where the film's relative permittivity is 17.2.", "In size, the largest longitudinal d is 3.0 pC/N, along (x, y, z) = (0.58, 0.58, 0.58). The largest voltage coefficient g of a plate with electrodes on its faces, which is d over the free crystal's permittivity, both along its normal, is 19.6 mV m/N, along (x, y, z) = (0.58, 0.58, 0.57). The largest shear coefficient of any cut is 5.4 pC/N in size, with the field along c, and the shear in the plane normal to the field. The crystal isn't polar, so an equal pressure on all sides gives no polarisation.", "The electrons' and the atoms' parts largely cancel, so e and the figures that follow from it are rough.", "The remaining notes are on the crystal's structure and ground state.", "In r²SCAN+rVV10, a gap as narrow as this crystal's is often half the real one, or less."]}, "run_times": {"this_property": ["r²SCAN+rVV10 finite-difference Γ-point phonons with their ground state (8 atoms, 147 k-points): 8.8 min on 16 vCPUs (AMD EPYC).", "r²SCAN DFPT permittivity and Born charges with their ground state (8 atoms, 147 k-points, 2,400-point k-mesh for the field's response in a reduced basis): 6.5 min on 32 vCPUs (AMD EPYC).", "r²SCAN+rVV10 single point with Berry-phase polarisation, 3 runs (8 atoms, 7×7×7 k-mesh): 93 s to 2.1 min each on 4 vCPUs (AMD EPYC), summing to 5.5 min.", "r²SCAN+rVV10 single point with Berry-phase polarisation, 2 runs (8 atoms, 7×7×7 k-mesh): 67 to 79 s each on 16 vCPUs.", "Together these used 6.8 vCPU-hours."]}}